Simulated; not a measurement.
{"formula": "CaFe2Ga9", "space_group": "P6/mmm", "property": "magnetocrystalline anisotropy and orbital moments", "method": {"name": "r²SCAN with spin–orbit coupling, in the projected form, by second variation, summed by tetrahedra", "program": "dft", "known_error": "On 20 ferromagnetic metals in our tests, given their measured structures and orders, it had the measured easy direction for 16 and the anisotropy constant within a factor of two for 10, but another order can reverse its sign. r²SCAN has no unique form for spins that can tilt. On 60 random magnets with small cells, in the DFT code but with smearing, older PAW data and coarser k-meshes, the spin–orbit part in its multicollinear form, which we trust less, differed from the projected form's by a median of 21%, and had the other sign for 6. In the projected form, second variation came within 10% of self-consistent runs for 56 of the 58 of those that had both."}, "notes": ["The anisotropy is for 0 K, and includes the dipolar energy. We haven't tested the orbital moments against measurements.", "The remaining notes are on the crystal's structure and ground state.", "r²SCAN puts the magnetic metals Cr, Fe and Co too low in energy beside many of their compounds, so one that has been made can seem unstable, most of all where that element is among its competing phases.", "r²SCAN can give a metal moments that are too large, or that the real one lacks, and can choose the wrong order."], "structure": {"cell": {"a": 7.97, "c": 3.667}, "sites": [["Ca", "1a", 0, 0, 0], ["Fe", "2c", "1/3", "2/3", 0], ["Ga", "3f", 0.5, 0, 0], ["Ga", "6m", 0.203, 0.406, 0.5]], "relaxed_in": "r²SCAN", "starting_structure": "a calculated one from the Alexandria database"}, "values": {"anisotropy_constant_MJ_per_m3": 0.027, "anisotropy_energy_meV_per_magnetic_atom": 0.017, "easy_axis": "c", "direction_is_clear_of_the_k_point_error": false, "orbital_moments_μB": {"spins along c": {"Fe": 0.023}, "spins along a": {"Fe": 0.036}}}, "ground_state": {"method": "r²SCAN", "program": "dft", "energy_above_hull_meV_per_atom": 55, "magnetic_order": "antiferromagnetic"}, "notes_on_the_results": {"notes": ["In the calculated order, spins are parallel out to 3.67 Å, and opposed in all of the Fe–Fe pairs at 4.60 Å and in all at 5.88 Å. The real crystal's pattern can be another.", "Spin–orbit coupling is added to the collinear state by second variation. In r²SCAN the spin moments within atomic spheres are Fe ±1.18 μB.", "The easy axis comes out as c. Spins at right angles to it, along a, cost 0.0170 meV per magnetic atom more, so K = 0.027 MJ/m³, to within about 0.040 from the k-points and how they are summed. K is too near its error, so which direction is easier isn't settled.", "In meV per magnetic atom, the energy along a less that along c is made of +0.0159 from spin–orbit coupling in second variation with smearing, −0.0044 from removing the smearing and +0.0055 from the dipolar fields between the atoms (without a sample's shape). Half the change in each element's spin–orbit energy is Ca +0.0008, Fe +0.0310, Ga −0.0160. That splits what two elements cause together equally between them, and would add up to the first part if second order were exact.", "Orbital moments are means over a site's atoms, projected on orthogonalised (Löwdin) atomic orbitals, in second variation, and positive where parallel to the atom's spin.", "The dipolar part is summed over the spin density of the run without spin–orbit coupling. It leaves out each atom's field on itself, taking an atom to be all the points that lie nearest to it. With touching spheres as the atoms, it would be +0.0068 meV per magnetic atom, in place of +0.0055.", "In its projected form, r²SCAN sees the spin density only along the direction that is being tested, so a tilt of the spins away from that direction has no exchange field.", "The finest k-mesh has 2,000 points. The directions' energies are summed on it by tetrahedra, which have no smearing but converge more slowly with the k-mesh. The density, the spin and orbital moments and the elements' shares have a Gaussian smearing of 0.1 eV. The PAW data and the cutoff, of 561 eV, are the defaults of the DFT code."]}, "run_times": {"this_property": ["r²SCAN single point (12 atoms, 250 k-points, spin-polarised): 32 s on 4 vCPUs (Intel Xeon).", "NumPy and SciPy, dipolar sum over the spin density: 7 s on 4 vCPUs (Intel Xeon).", "r²SCAN single point with force-theorem magnetic anisotropy, continued from the converged state (12 atoms, 250 k-points, 2,000-point k-mesh for the non-self-consistent bands, spin-polarised): 3.8 min on 4 vCPUs (Intel Xeon).", "Together these used 18 vCPU-minutes."]}}